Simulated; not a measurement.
{"formula": "Nb7O13", "space_group": "P-1", "property": "relaxed structure and formation energy", "method": {"name": "r²SCAN", "program": "dft", "known_error": "On oxides and halides in our tests, it missed measured formation enthalpies by 0.07 eV per atom and volumes by 1% on average. Its competing phases and elements may have used any of our builds. Put on one zero, their energies agreed within 0.13 meV per atom in nine of ten, but about one magnetic run in fifty ended in another state."}, "notes": ["A learned potential took the relaxation's first steps, and DFT finished it. No distortion of lower symmetry was looked for, except any that an order of spins or orbitals brings, so the crystal may be unstable against one.", "The hull is built from a list of measured and predicted phases of these elements, in the same method. Most of those were relaxed by a learned potential and then loosely by DFT, which in a few left the potential's cell as it was.", "In our tests the cohesive energies of 22 transition metals missed by 0.4 eV per atom on average, and a compound carries its elements' errors in proportion.", "A label such as Nb1 counts that element's sites, in the structure's order.", "The formation energy is relative to bcc Nb and O₂ molecules.", "Without a U, r²SCAN can turn an insulating oxide or halide with moments into a metal.", "r²SCAN can give a metal moments that are too large, or that the real one lacks, and can choose the wrong order."], "caution": "Some of these results are doubtful; see the notes after them.", "structure": {"cell": {"a": 5.824, "b": 7.492, "c": 11.685, "alpha": 84.75, "beta": 87.16, "gamma": 68.92}, "sites": [["Nb", "1a", 0, 0, 0], ["Nb", "1c", 0, 0.5, 0], ["Nb", "2i", 0.1385, 0.3239, 0.5429], ["Nb", "2i", 0.1919, 0.4864, 0.3053], ["Nb", "2i", 0.2164, 0.8001, 0.5625], ["Nb", "2i", 0.2607, 0.9641, 0.2911], ["Nb", "2i", 0.3875, 0.7747, 0.8635], ["Nb", "2i", 0.4109, 0.2645, 0.8357], ["O", "2i", 0.0198, 0.4336, 0.8318], ["O", "2i", 0.0913, 0.5921, 0.6101], ["O", "2i", 0.114, 0.719, 0.9462], ["O", "2i", 0.1488, 0.8831, 0.7127], ["O", "2i", 0.167, 0.7385, 0.3799], ["O", "2i", 0.1931, 0.0471, 0.472], ["O", "2i", 0.2277, 0.9024, 0.1304], ["O", "2i", 0.2877, 0.0483, 0.8994], ["O", "2i", 0.3315, 0.2034, 0.2521], ["O", "2i", 0.3648, 0.3322, 0.0168], ["O", "2i", 0.3852, 0.2002, 0.673], ["O", "2i", 0.4471, 0.3404, 0.4435], ["O", "2i", 0.4963, 0.5047, 0.7955]], "relaxed_in": "r²SCAN", "before_relaxation": {"source": "a guess, made by putting other elements into another crystal's structure, and relaxing or resizing it with learned potentials", "space_group": "P-1", "cell": {"a": 5.767, "b": 7.485, "c": 11.647, "alpha": 84.71, "beta": 88.1, "gamma": 69.71}, "sites": [["Nb", "1a", 0, 0, 0], ["Nb", "1c", 0, 0.5, 0], ["Nb", "2i", 0.1442, 0.3234, 0.5392], ["Nb", "2i", 0.1977, 0.4858, 0.3073], ["Nb", "2i", 0.2121, 0.7999, 0.5604], ["Nb", "2i", 0.2583, 0.9689, 0.2928], ["Nb", "2i", 0.3813, 0.7809, 0.8615], ["Nb", "2i", 0.407, 0.2671, 0.8352], ["O", "2i", 0.0158, 0.4299, 0.8355], ["O", "2i", 0.0938, 0.5852, 0.615], ["O", "2i", 0.1076, 0.7206, 0.9449], ["O", "2i", 0.1504, 0.886, 0.7129], ["O", "2i", 0.1538, 0.7453, 0.3765], ["O", "2i", 0.1955, 0.051, 0.4696], ["O", "2i", 0.2302, 0.8979, 0.1334], ["O", "2i", 0.2893, 0.054, 0.9033], ["O", "2i", 0.3232, 0.2076, 0.2525], ["O", "2i", 0.3623, 0.3349, 0.0178], ["O", "2i", 0.3891, 0.1961, 0.6718], ["O", "2i", 0.4494, 0.3474, 0.4431], ["O", "2i", 0.4913, 0.5062, 0.7959]]}}, "values": {"formation_energy_eV_per_atom": -2.678, "energy_above_hull_meV_per_atom": 63, "cohesive_energy_eV_per_atom": 6.78, "band_gap_eV": 0.0, "states_at_fermi_level_per_eV_per_atom": 0.13, "unenhanced_sommerfeld_coefficient_mJ_per_K2_per_mol_of_atoms": 0.31, "density_g_per_cm3": 6.02, "volume_Å3_per_atom": 11.84, "magnetic_order": "antiferromagnetic", "kind_of_order_is_decided_in_this_method": true, "net_moment_μB_per_formula_unit": 0.0, "dimensions_of_bonding": 3, "is_polar": false, "nearest_neighbours_Å": {"Nb–O": 1.86}, "neighbours": {"Nb1 and Nb7": "6 O at 1.96 to 2.21 Å [NbO₆ octahedron, uneven bonds, angles 80 to 98°]", "Nb2": "6 O (2 at 2.02, 2 at 2.05 and 2 at 2.06 Å) [NbO₆ octahedron, angles 87 to 93°]", "Nb3": "6 O at 2.06 to 2.21 Å and 2 Nb at 2.65 and 2.68 Å [NbO₆ octahedron, angles 76 to 104°]", "Nb4, Nb6 and Nb8": "6 O at 1.98 to 2.24 Å and 1 Nb at 2.57 to 2.65 Å [NbO₆ octahedron, uneven bonds, angles 76 to 107°]", "Nb5": "6 O (4 at 1.86 to 2.01 and 2 at 2.28 Å) [NbO₆ octahedron, uneven bonds, angles 75 to 106°]", "O1, O8, O9 and O10": "3 Nb at 1.96 to 2.20 Å", "O2": "4 Nb at 1.97 to 2.19 Å", "O3, O7 and O11": "3 Nb at 1.97 to 2.11 Å", "O4": "3 Nb (1 at 1.89, 1 at 2.21 and 1 at 2.24 Å)", "O5 and O6": "4 Nb at 2.01 to 2.28 Å", "O12": "3 Nb (1 at 1.86, 1 at 2.13 and 1 at 2.18 Å)", "O13": "3 Nb (1 at 2.04, 1 at 2.11 and 1 at 2.13 Å)"}, "lowest_mixture_of_other_formulas": [{"formula": "NbO2", "space_group": "I4_1/a", "share_of_atoms": 0.75, "formation_energy_eV_per_atom": -2.793, "structure_is_from": "the Materials Project"}, {"formula": "Nb2O3", "space_group": "R-3", "share_of_atoms": 0.25, "formation_energy_eV_per_atom": -2.586, "structure_is_by_analogy": true}], "energy_above_that_mixture_meV_per_atom": 63}, "notes_on_the_results": {"notes": ["The states at the Fermi level are averaged over about 0.1 eV. Its bands overlap so little that this average may be what gives it most of them, so they and the Sommerfeld coefficient are only rough.", "Through its 6 O, each Nb shares a face with 0 to 1 Nb, edges with 2 to 3 Nb, and corners with 7 to 8 Nb (Nb–O–Nb 124 to 147°).", "Another structure of this formula, one built by analogy in space group P1, lies 5 meV per atom below the crystal, which counts as a tie, and has nearly the same volume.", "The relaxed crystal is itself among the listed phases, one built by analogy.", "Any gap is under 0.05 eV, as the valence and conduction bands touch or nearly do. They are at most 0.02 eV apart."]}, "run_times": {"relaxation_and_ground_state": ["The learned potential PET-MAD, first guess at the structure, which DFT may not use (40 atoms): 16 s on 4 vCPUs (AMD EPYC).", "r²SCAN single point, 21 runs: from 7 s (40 atoms, 40 k-points, light settings) to 5.5 min (40 atoms, 216 k-points, spin-polarised) on 16 vCPUs, summing to 28 min.", "r²SCAN relaxation, 2 runs (spin-polarised): 5.4 min (40 atoms, 100 k-points, 9 steps) and 18 min (80 atoms, 48 k-points, 12 steps) on 16 vCPUs (Intel Xeon).", "r²SCAN single point with band energies, 2 runs (80 atoms, 108 k-points, spin-polarised): 9.2 min (bands at 52 k-points) and 12 min (bands at 154 k-points) on 16 vCPUs (Intel Xeon).", "Together these used 19 vCPU-hours."]}}